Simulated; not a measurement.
{"formula": "LaOF", "space_group": "P4/nmm", "property": "effective masses", "method": {"name": "r²SCAN without spin–orbit coupling or phonons, as the bare bands' conductivity masses, averaged over each edge's carriers at 300 K", "program": "The DFT code and BoltzTraP2 26.3.1"}, "notes": ["A carrier's mass is the harmonic mean over directions.", "The distance to the next band is the least at one k-point, among the states within 0.1 eV of the edge.", "Coordinates of k are in the reciprocal axes of the conventional cell.", "The remaining notes are on the crystal's structure and ground state.", "The gap in r²SCAN is typically 20 to 30% too narrow, by our tests."], "caution": "Some of these results are doubtful; see the notes after them.", "values": {"electron_mass_mₑ": 3.3, "electron_masses_by_direction_mₑ": {"in the ab plane": 2.5, "along c": 8.2}, "electron_density_of_states_mass_mₑ": 9.2, "effective_density_of_conduction_states_at_300_K_per_cm3": 7e+20, "conduction_bottom_at": "near k = (0.43, 0.43, 0.5)", "distance_to_the_next_conduction_band_eV": 0.0, "hole_mass_mₑ": 2.5, "hole_masses_by_direction_mₑ": {"in the ab plane": 1.8, "along c": 15}, "hole_density_of_states_mass_mₑ": 8.1, "effective_density_of_valence_states_at_300_K_per_cm3": 5.8e+20, "valence_top_at": "near k = (0.27, 0.27, 0.48)", "distance_to_the_next_valence_band_eV": 0.45}, "structure": {"origin_choice": 2, "cell": {"a": 4.077, "c": 5.826}, "sites": [["La", "2c", 0.25, 0.25, 0.2156], ["O", "2a", 0.75, 0.25, 0], ["F", "2b", 0.75, 0.25, 0.5]], "relaxed_in": "r²SCAN", "starting_structure": "a calculated one from the Open Quantum Materials Database"}, "ground_state": {"method": "r²SCAN", "program": "dft", "energy_above_hull_meV_per_atom": 0, "magnetic_order": "none"}, "notes_on_the_results": {"notes": ["HSE06 puts the conduction bottom at M, so the electrons' masses may differ from these.", "The remaining notes are on the crystal's structure and ground state.", "The crystal's relaxation began in space group P2_1/m with 6 atoms in the primitive cell, and ended within 0.03 Å of the higher symmetry of space group P4/nmm."], "on_the_method": {"known_error": "We have no test on bands as narrow as its electrons', whose masses depend strongly on the functional, and whose real carriers often hop as small polarons, while in our tests the holes' masses of nine semiconductors were 13% off HSE06's."}}, "run_times": {"this_property": ["r²SCAN single point with band energies, 7 runs (6 atoms, 96 k-points): from 6 s (bands at 30 k-points) to 17 s (bands at 320 k-points) on 4 vCPUs (Intel Xeon), summing to 70 s.", "BoltzTraP2, band interpolation and Boltzmann transport (6 atoms, 4 bands, 616 irreducible k-points): 43 s on 4 vCPUs (AMD EPYC).", "Together these used 7.5 vCPU-minutes."]}}